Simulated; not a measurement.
{"formula": "SrBi2SnO6", "space_group": "R3", "property": "relaxed structure and formation energy", "method": {"name": "r²SCAN", "program": "dft", "known_error": "On oxides and halides in our tests, it missed measured formation enthalpies by 0.07 eV per atom and volumes by 1% on average. Its competing phases and elements may have used any of our builds. Put on one zero, their energies agreed within 0.13 meV per atom in nine of ten, but about one magnetic run in fifty ended in another state."}, "notes": ["A learned potential took the relaxation's first steps, and DFT finished it. No distortion of lower symmetry was looked for, except any that an order of spins or orbitals brings, so the crystal may be unstable against one.", "The values with spin–orbit coupling rest on a further run, with no atom moved. All the others leave it out. In our tests on four compounds of Pb, formation energies lay 0.12 eV per atom below measured enthalpies on average without the coupling, and 0.03 below with it.", "The hull is built from a list of measured and predicted phases of these elements, in the same method. Most of those were relaxed by a learned potential and then loosely by DFT, which in a few left the potential's cell as it was.", "Without spin–orbit coupling, which lowers free atoms of Tl, Pb, Bi and Po, the cohesive energy is too high.", "A label such as Bi1 counts that element's sites, in the structure's order.", "Our list of phases has no other structure of this formula, so none was compared.", "With spin–orbit coupling a gap in r²SCAN is usually too narrow, so it needn't be nearer the real one than the gap without."], "caution": "Some of these results are doubtful; see the notes after them.", "values": {"formation_energy_eV_per_atom": -1.796, "energy_above_hull_meV_per_atom": 87, "cohesive_energy_eV_per_atom": 4.46, "band_gap_eV": 3.39, "gap_is_direct": false, "least_direct_gap_eV": 3.45, "density_g_per_cm3": 7.65, "volume_Å3_per_atom": 15.63, "magnetic_order": "none", "formation_energy_with_spin_orbit_eV_per_atom": -1.701, "band_gap_with_spin_orbit_eV": 2.82, "least_direct_gap_with_spin_orbit_eV": 2.86, "dimensions_of_bonding": 3, "is_polar": true, "nearest_neighbours_Å": {"Sn–O": 2.06, "Bi–O": 2.24, "Sr–O": 2.4}, "neighbours": {"Sr": "6 O (3 at 2.40 and 3 at 2.57 Å) [SrO₆ octahedron, angles 75 to 110°]", "Bi1": "6 O (3 at 2.35 and 3 at 2.44 Å)", "Bi2": "6 O (3 at 2.24 and 3 at 2.61 Å)", "Sn": "6 O (3 at 2.06 and 3 at 2.14 Å) [SnO₆ octahedron, angles 77 to 102°]", "O1": "1 Sn at 2.06 Å, 2 Bi at 2.35 and 2.61 Å and 1 Sr at 2.57 Å", "O2": "1 Sn at 2.14 Å, 2 Bi at 2.24 and 2.44 Å and 1 Sr at 2.40 Å"}, "shortest_distances_of_other_pairs_Å": {"Bi–Sn": 3.12, "Sr–Bi": 3.33}, "lowest_mixture_of_other_formulas": [{"formula": "Bi2O3", "space_group": "P2_1/c", "share_of_atoms": 0.5, "formation_energy_eV_per_atom": -1.284, "structure_is_from": "the Materials Project"}, {"formula": "SrSnO3", "space_group": "Pnma", "share_of_atoms": 0.5, "formation_energy_eV_per_atom": -2.482, "structure_is_from": "the Materials Project"}], "energy_above_that_mixture_meV_per_atom": 87}, "structure": {"cell": {"a": 6.002, "c": 15.032}, "sites": [["Sr", "3a", 0, 0, 0], ["Bi", "3a", 0, 0, 0.2215], ["Bi", "3a", 0, 0, 0.7227], ["Sn", "3a", 0, 0, 0.5153], ["O", "9b", 0.0041, 0.4045, 0.7881], ["O", "9b", 0.0768, 0.6665, 0.281]], "relaxed_in": "r²SCAN", "before_relaxation": {"source": "a calculated one from the Alexandria database", "space_group": "R3", "cell": {"a": 6.019, "c": 15.401}, "sites": [["Sr", "3a", 0, 0, 0], ["Bi", "3a", 0, 0, 0.2193], ["Bi", "3a", 0, 0, 0.7216], ["Sn", "3a", 0, 0, 0.5144], ["O", "9b", 0.0014, 0.3901, 0.7861], ["O", "9b", 0.0741, 0.6717, 0.2782]]}}, "notes_on_the_results": {"notes": ["In a separate calculation of its elastic constants at 0 K, a strain lowered the structure's energy, so it came out mechanically unstable. These values are for it undistorted.", "Through its 6 O, Sr shares a face with 1 Bi, edges with 3 Bi, and corners with 3 Bi and 6 Sn. Through its 6 O, Bi1 shares a face with 1 Sr, edges with 3 Sn, and corners with 3 Sr and 6 Bi (Bi–O–Bi 119 to 133°). Through its 6 O, Bi2 shares a face with 1 Sn, edges with 3 Sr, and corners with 6 Bi (Bi–O–Bi 119 to 133°) and 3 Sn. Through its 6 O, Sn shares a face with 1 Bi, edges with 3 Bi, and corners with 6 Sr and 3 Bi.", "The formation energy is relative to fcc Sr (ferromagnetic in r²SCAN, unlike the real metal; the moments lower that metal by about 8 meV per Sr atom), rhombohedral Bi, grey Sn and O₂ molecules.", "No moments survive from a start with parallel spins.", "The band gap is indirect, from Γ to the zone-boundary point k = (0, 0.5, 1). The least direct gap lies at a point near k = (0.09, 0.44, 0.99). Here k is in the reciprocal axes of the conventional cell.", "Without spin–orbit coupling, a wide gap in r²SCAN of an oxide of Bi is typically within about 10% of the measured edge of absorption."]}, "run_times": {"relaxation_and_ground_state": ["The learned potential PET-MAD, first guess at the structure, which DFT may not use (10 atoms): 9 s on 4 vCPUs (Intel Xeon).", "r²SCAN single point, 3 runs (10 atoms): from 6 s (50 k-points) to 18 s (6×6×6 k-mesh) on 4 vCPUs (AMD EPYC), summing to 36 s.", "r²SCAN relaxation (10 atoms, 4×4×4 k-mesh, 6 steps): 18 s on 4 vCPUs (AMD EPYC).", "r²SCAN single point with band energies, 3 runs (10 atoms, 4×4×4 k-mesh): from 10 s (bands at 15 k-points) to 26 s (bands at 80 k-points) on 4 vCPUs (AMD EPYC), summing to 49 s.", "r²SCAN+SOC single point with band energies, 2 runs (10 atoms, 50 k-points): 9 s (bands at 12 k-points) and 16 s (with a search for the band edges over many further k-points) on 16 vCPUs (AMD EPYC).", "Together these used 14 vCPU-minutes."]}}